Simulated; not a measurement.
{"formula": "LiC4PN4F2", "space_group": "Pbcm", "property": "Bader charges", "method": {"name": "r²SCAN, with Bader's analysis of the density", "program": "our DFT code", "known_error": "In our tests on over 100 crystals, our DFT code's and VASP's mean charges of an element differed by 0.01 e in the median, and by about 0.3 e at most, in perchlorates, where our DFT code's match a calculation with all the electrons."}, "notes": ["A Bader charge is not an oxidation state: in a salt it's usually smaller, and in an alloy it also counts how the atoms share the space.", "Our own script averages the atoms' charges, and gives any maximum of the density on a bond between two like atoms of a non-metal or metalloid to those atoms.", "The remaining notes are on the crystal's structure and ground state.", "The gap in r²SCAN is typically 20 to 30% too narrow, by our tests."], "structure": {"cell": {"a": 5.774, "b": 17.909, "c": 7.605}, "sites": [["Li", "4d", 0.1227, 0.1466, 0.25], ["C", "4d", 0.3059, 0.9791, 0.25], ["C", "4d", 0.449, 0.2883, 0.25], ["C", "8e", 0.2163, 0.6427, 0.579], ["P", "4d", 0.4288, 0.8839, 0.25], ["N", "4d", 0.2315, 0.0387, 0.25], ["N", "4d", 0.3614, 0.2305, 0.25], ["N", "8e", 0.0893, 0.6549, 0.0341], ["F", "8e", 0.3923, 0.0928, 0.5988]], "relaxed_in": "r²SCAN", "starting_structure": "a calculated one from the Materials Cloud three-dimensional crystals database, as copied in the data set Massive Atomic Diversity"}, "values": {"mean_charges_e": {"Li": 0.91, "C": 0.6, "P": 3.59, "N": -1.32, "F": -0.8}, "mean_basin_volumes_Å3": {"Li": 3.3, "C": 11.1, "P": 3.0, "N": 23.6, "F": 15.7}}, "ground_state": {"method": "r²SCAN", "program": "our DFT code", "energy_above_hull_meV_per_atom": 553, "magnetic_order": "none"}, "notes_on_the_results": {"notes": ["The basins leave out 10% of the cell, where the density is under 0.001 electrons per bohr³."]}, "run_times": {"this_property": ["Our DFT code, r²SCAN single point with Bader charges (48 atoms, 60 k-points): 59 s on 16 vCPUs (Intel Xeon)."]}}